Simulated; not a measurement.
{"title": "Dissociative adsorption, on bare Cu(100): CoCp(CO)₂ dissociates at its bond to CO", "sort": "dissociative adsorption", "process": "Steps of this sort occur in chemical vapour and atomic layer deposition. These molecules and this surface are one of many combinations that were calculated for comparison, and need not be a working process.", "equation": "CoCp(CO)₂ → Co(C₅H₅)(CO)* + CO*", "notation": "A star marks what is bound to the surface. Cp is cyclopentadienyl and CO is carbonyl.", "surface": "bare Cu(100)", "molecules": ["CoCp(CO)₂, dicarbonyl(cyclopentadienyl)cobalt"], "series": [{"series": "on several surfaces: CoCp(CO)₂ dissociates at its bond to CO", "what_changes": "the surface", "here": "bare Cu(100)"}], "method": {"slab": "The slab was cut from the bulk crystal, with 4 atomic layers. The lowest 2 are held at the bulk's places. The cell has r²SCAN+rVV10's own lattice constants. For this record DFT relaxed all but the 32 held atoms of the slab's 64 (Cu₆₄), in a periodic cell of 10.07 by 10.07 Å at 90° (1.01 nm²) that is 22.5 Å high.", "dft": "Plane-wave PAW DFT in our DFT code, with a cutoff of 540 eV (around which the plane waves fade out), a 4×4 mesh of k-points shifted from Γ by 0.5 and 0.5 of a step, Gaussian smearing of 0.2 eV and a dipole correction. Each gas is one molecule in a box, at the same cutoff. Structures were converged on r²SCAN+rVV10's own forces, to 0.03 eV/Å unless a doubt says otherwise, by our optimiser, in which a learned potential only chooses the next point. Each energy is then a single point with a search for lower electronic states, magnetic ones included. The values in rev-vdW-DF2 and RPBE are such single points on r²SCAN+rVV10's structures, and not those methods' own minima or saddles. RPBE has no dispersion term, so can put a state that dispersion binds, as it does a large adsorbed molecule, far too high.", "search": "Paths were searched with the potential PET-MAD (PET-MAD-S 1.6, learned from r²SCAN without spin), with D3(BJ) added. From 6 choices of reacting atoms it relaxed 224 poses with the bonds half made, tried to climb from 32 of them to saddles, and drove the bonds from 20 other starts, and found 52 paths, repeats included. The choices were of these sorts: over one Cu atom; with the molecule's Co brought to a Cu atom bonded to eight Cu, and its C to a Cu atom bonded to eight Cu. A second learned potential made 150 further searches for saddles and relaxed 200 poses of the adsorbed gas. The path that is given began as the second potential's proposal. 10 of the lowest paths were then tried in DFT. The record gives one that runs downhill from the gas if there is one, and otherwise the lowest, preferring those without side reactions. Each saddle has a negative curvature in DFT, and was followed down on both sides. A lower path, or another reaction altogether, may exist. Any barrier between the gas and the path's start wasn't searched for in DFT.", "zero_point_terms": "They are harmonic, from the vibrations of 17 atoms at and around the reacting bonds, with all the others held. Each is for r²SCAN+rVV10's own states, and needn't suit a method whose value is between others.", "warnings": "The optimiser's points go through the program's interface for dynamics, which can warn of a trajectory's energy whenever the search jumps to an unrelated structure. A real change of electronic state at a given structure shows against its single point, and is then listed as a doubt."}, "known_errors": ["This sort of step missed our check against measurements. Against 10 barriers from the gas to the dissociation of H₂, CH₄ and NH₃ on elemental metals, derived from experiments, r²SCAN+rVV10 was off by 0.34 eV on average (55% of their mean size), and too low in 9. Of 24 differences over 0.3 eV between those cases, r²SCAN+rVV10 had the right sign in 24, and was off by 0.26 eV (35%) on average. Most of the references are for a rigid face, where ours relaxes. That of H₂ on Ru is on the way in from the gas, where ours is a later saddle. No precursor was checked.", "In 97 random steps of this kind, searched with one potential, a second search with twice the tries found a path more than 0.1 eV lower, or one with no barrier, in 16, where barriers averaged 0.9 eV. Three slower ones hadn't ended, and neither search can find a mechanism that wasn't among its routes.", "On our structures, mostly of non-metals, VASP's single points repeated 133 of r²SCAN+rVV10's barriers to 0.008 eV on average (1% of their mean size), and 159 reaction energies to 0.012 eV (1%). A finer k-mesh moved such values by under 0.01 eV on average (under 1%), and by 0.17 eV at most.", "Energies are electronic ones, extrapolated to no smearing, with no zero-point, thermal or entropy terms and no spin–orbit coupling. They hold for this slab and coverage, and the slab's size wasn't varied for this case."], "doubts": ["Some of these results are doubtful; see the notes after them."], "reacting_bonds": {"site_and_mechanism": "with the molecule's Co brought to a Cu atom bonded to eight Cu, and its C to a Cu atom bonded to eight Cu", "bonds_to_break": ["Co65–C76"], "pairs_that_the_search_drew_together": ["Co65–Cu64", "C76–Cu52"]}, "outcome": "One saddle was found on the path.", "values": [{"quantity": "barrier", "definition": "The energy of the saddle less that of the adsorbed complex. The path itself starts 0.41 eV above the latter, and no barrier between those two was calculated.", "eV": null, "withheld_because": ["In the adsorbed complex, Co65–C66, Co65–C67, Co65–C68 and Co65–C70 parted, so that isn't a state of the whole gas."]}, {"quantity": "saddle's energy from the gas", "definition": "The energy of the saddle less that of the reactants apart. It's negative where the saddle lies below the gas's level.", "eV": {"r²SCAN+rVV10": -1.48, "rev-vdW-DF2": -0.99, "RPBE": 0.62}, "agreement": "The slab's 2 methods with dispersion agree on the sign, and span 0.49 eV, or 33% of r²SCAN+rVV10's value. RPBE, without dispersion, has the opposite sign to r²SCAN+rVV10.", "zero_point_term_to_add_eV": {"r²SCAN+rVV10": -0.07}}, {"quantity": "reverse barrier", "definition": "The energy of the saddle less that of the path's end.", "eV": {"r²SCAN+rVV10": 0.52, "rev-vdW-DF2": 0.41, "RPBE": 0.32}, "agreement": "The slab's 2 methods with dispersion span 0.11 eV, or 21% of r²SCAN+rVV10's value.", "zero_point_term_to_add_eV": {"r²SCAN+rVV10": 0.01}}, {"quantity": "largest rise", "definition": "Each method's own largest rise from one state to a later one, between the reactants and the products, among the states that it calculated. In r²SCAN+rVV10 it's from the adsorbed complex to the saddle.", "eV": null, "withheld_because": ["In the adsorbed complex, Co65–C66, Co65–C67, Co65–C68 and Co65–C70 parted, so that isn't a state of the whole gas."]}, {"quantity": "adsorption energy", "definition": "The energy of the adsorbed complex less that of the reactants apart. In that state a ligand has largely left its centre, so the gas isn't merely adsorbed. Only places near the reacting sites were searched.", "eV": null, "withheld_because": ["In the adsorbed complex, Co65–C66, Co65–C67, Co65–C68 and Co65–C70 parted, so that isn't a state of the whole gas."]}, {"quantity": "reaction energy", "definition": "The energy of the path's end less that of the reactants apart. It's negative where the step releases energy. The product is the minimum in which this path ends, and may not be the lowest.", "eV": {"r²SCAN+rVV10": -2.01, "rev-vdW-DF2": -1.39, "RPBE": 0.3}, "agreement": "The slab's 2 methods with dispersion agree on the sign, and span 0.62 eV, or 31% of r²SCAN+rVV10's value. RPBE, without dispersion, has the opposite sign to r²SCAN+rVV10.", "zero_point_term_to_add_eV": {"r²SCAN+rVV10": -0.09}}], "rate_constants": {"about": "log₁₀ of rates in s⁻¹ over one saddle at one site, by harmonic transition-state theory. Each takes its method's energies, and r²SCAN+rVV10's quantum vibrations of the atoms that the zero-point terms cover, with those under 50 cm⁻¹ raised to that. The spread is that of the methods with dispersion. It isn't the whole error, since tunnelling, other paths, anharmonic motion and the other atoms' entropy are left out. None is given where a barrier is too low for the theory, or from a molecule that the method binds by under 3kT. They haven't been checked against measurements, and aren't rates of growth or etching.", "tables": [{"of": "Backwards from the path's end over the saddle.", "rates": [{"celsius": 100, "log10_per_second": {"r²SCAN+rVV10": 5.2, "rev-vdW-DF2": 6.8, "RPBE": 8.0}, "spread_in_decades": 1.6}, {"celsius": 200, "log10_per_second": {"r²SCAN+rVV10": 6.7, "rev-vdW-DF2": 8.0, "RPBE": 9.0}, "spread_in_decades": 1.3}, {"celsius": 300, "log10_per_second": {"r²SCAN+rVV10": 7.7, "rev-vdW-DF2": 8.8, "RPBE": 9.6}, "spread_in_decades": 1.1}, {"celsius": 400, "log10_per_second": {"r²SCAN+rVV10": 8.4, "rev-vdW-DF2": 9.3, "RPBE": 10.0}, "spread_in_decades": 0.9}]}]}, "notes": ["A separate search over sites and conformers found no product of this equation alone that lies more than 0.05 eV below this path's."], "states": {"about": "All of these are r²SCAN+rVV10's, unless a key names another method. An atom's number is its place in the cell, and a bonded neighbour is any atom within about 1.3 times the sum of the covalent radii, which at a saddle can be a mere contact. Energies count from the surface before the step, with any arriving gas far away. An imaginary wavenumber is from DFT's curvature along a direction that the optimiser's model gave, so its size is a lower limit. Atoms' moments are Hirshfeld's. Where a molecule has no bound empty level, its LUMO is a state of its box. A d band's centre is taken from 10 eV below the Fermi level to 5 eV above. The dipole is the whole cell's, and is positive where its positive end is on top.", "in_order": [{"state": "the surface before the step", "is": "a minimum", "bonded_neighbours_Å": {"Cu52": "8 Cu at 2.49 to 2.52", "Cu64": "8 Cu at 2.49 to 2.52"}, "bader_charges_e": {"Cu52": -0.02, "Cu64": -0.02}, "work_function_eV": 4.66, "d_band_centres_from_the_fermi_level_eV": {"Cu52": -2.52, "Cu64": -2.52}, "dipole_e_Å": 0.01}, {"state": "the arriving gas", "is": "a molecule of CoC₇H₅O₂", "lengths_Å": {"Co65–C76": 1.71}, "bonded_neighbours_Å": {"Co65": "C76 1.71, C78 1.71, C67 2.05, C70 2.06, C69 2.09, C66 2.09, C68 2.09", "C76": "O77 1.15, Co65 1.71"}, "bader_charges_e": {"Co65": 0.68, "C76": 0.97}, "homo_lumo_gap_eV": {"r²SCAN+rVV10": 3.02}}, {"state": "the adsorbed complex", "is": "a minimum off the path, which may lie at another site", "lengths_Å": {"Co65–C76": 1.74, "Co65–Cu51": 2.37, "Co65–Cu52": 2.37}, "bonded_neighbours_Å": {"Cu51": "C76 2.26, Co65 2.37, 8 Cu at 2.46 to 2.66", "Cu52": "C78 2.26, Co65 2.37, 8 Cu at 2.46 to 2.66", "Co65": "H74 1.68, C76 1.74, C78 1.74, C69 2.06, Cu51 2.37, Cu52 2.37, Cu63 2.50, Cu64 2.50", "C76": "O77 1.16, Co65 1.74, Cu51 2.26"}, "bader_charges_e": {"Cu51": 0.07, "Cu52": 0.07, "Co65": 0.38, "C76": 0.83, "sum over the atoms from the gas": -0.85}, "work_function_eV": 4.54, "dipole_e_Å": 0.04, "other_bonds_since_the_reactants": "Cu51–Co65, Cu51–C76, Cu52–Co65, Cu52–C78, Cu59–C67, Cu59–C68, Cu60–C66, Cu60–C70 and 2 more formed, and Co65–C66, Co65–C67, Co65–C68 and Co65–C70 parted"}, {"state": "the path's start", "is": "a minimum", "energy_eV": -1.66, "lengths_Å": {"Co65–C76": 1.84, "Co65–Cu64": 2.87, "C76–Cu52": 1.96}, "other_bonds_since_the_reactants": "Cu49–Co65, Cu49–C78 and Cu52–Co65 formed"}, {"state": "the saddle", "is": "a saddle", "energy_eV": -1.48, "lengths_Å": {"Co65–C76": 2.32, "Co65–Cu64": 2.73, "C76–Cu52": 1.86}, "imaginary_wavenumber_per_cm": 206, "bonded_neighbours_Å": {"Cu52": "C76 1.86, 8 Cu at 2.49 to 2.62, Co65 2.56", "Cu64": "8 Cu at 2.50 to 2.59, Co65 2.73", "Co65": "C78 1.76, C68 2.06, C69 2.07, C67 2.10, C66 2.15, C70 2.15, C76 2.32, Cu49 2.52, Cu52 2.56, Cu61 2.69, Cu64 2.73", "C76": "O77 1.17, Cu52 1.86, Cu56 2.38, Co65 2.32"}, "bader_charges_e": {"Cu52": 0.16, "Cu64": 0.07, "Co65": 0.53, "C76": 0.8, "sum over the atoms from the gas": -0.45}, "moments_muB": {"cell": 0.45, "Cu52": 0.02, "Cu64": 0.0, "Co65": 0.47, "C76": 0.0}, "work_function_eV": 4.12, "dipole_e_Å": 0.29, "other_bonds_since_the_reactants": "Cu49–Co65, Cu49–C78, Cu56–C76 and Cu61–Co65 formed"}, {"state": "the path's end", "is": "a minimum", "energy_eV": -2.01, "lengths_Å": {"Co65–C76": 3.95, "Co65–Cu64": 2.57, "C76–Cu52": 2.45}, "bonded_neighbours_Å": {"Cu52": "C78 2.31, Co65 2.49, 8 Cu at 2.50 to 2.61", "Cu64": "8 Cu at 2.50 to 2.55, Co65 2.57", "Co65": "C78 1.72, C68 2.04, C69 2.07, C67 2.07, C66 2.10, C70 2.11, Cu49 2.48, Cu52 2.49, Cu61 2.54, Cu64 2.57", "C76": "O77 1.18, Cu55 1.97, Cu51 2.06, Cu56 2.25"}, "bader_charges_e": {"Cu52": 0.14, "Cu64": 0.06, "Co65": 0.45, "C76": 0.67, "sum over the atoms from the gas": -0.81}, "work_function_eV": 4.19, "dipole_e_Å": 0.25, "other_bonds_since_the_reactants": "Cu49–Co65, Cu49–C78, Cu51–C76, Cu52–Co65, Cu52–C78, Cu55–C76, Cu56–C76 and Cu61–Co65 formed"}]}, "structures": {"about": "Positions in Å of the reacting groups and the atoms that hold them, with the vacuum along +z. The slab is periodic in its plane, so two bonded atoms may be printed a cell apart. The minima and saddles are r²SCAN+rVV10's.", "the path's start": "Cu49 5.03 5.08 11.43; Cu51 5.03 -0.02 11.30; Cu52 5.04 2.47 11.42; Cu55 7.56 -0.01 11.30; Cu56 7.57 2.51 11.30; Cu61 2.53 5.03 11.39; Cu64 2.53 2.52 11.39; Co65 4.11 3.77 13.43; C66 2.13 3.04 14.00; C67 3.15 2.60 14.88; C68 3.77 3.74 15.46; C69 3.13 4.89 14.91; C70 2.12 4.46 14.02; H71 1.41 2.40 13.49; H72 3.42 1.57 15.07; H73 4.59 3.74 16.16; H74 3.39 5.92 15.13; H75 1.40 5.11 13.52; C76 5.43 2.49 13.34; O77 6.15 1.89 14.04; C78 5.39 5.08 13.36; O79 6.10 5.71 14.05", "the saddle": "Cu49 5.02 5.09 11.38; Cu51 5.03 -0.03 11.30; Cu52 5.04 2.47 11.42; Cu55 7.56 -0.02 11.29; Cu56 7.53 2.51 11.35; Cu61 2.53 5.04 11.41; Cu64 2.54 2.53 11.42; Co65 4.00 3.84 13.32; C66 2.25 2.72 13.86; C67 3.38 2.32 14.63; C68 3.86 3.44 15.33; C69 3.03 4.56 15.00; C70 2.02 4.11 14.11; H71 1.56 2.05 13.34; H72 3.80 1.32 14.64; H73 4.73 3.47 15.98; H74 3.15 5.57 15.36; H75 1.19 4.70 13.73; C76 5.90 2.52 13.08; O77 6.49 2.28 14.06; C78 5.19 5.13 13.42; O79 5.87 5.87 14.01", "the path's end": "Cu49 4.96 5.13 11.36; Cu51 5.09 0.02 11.39; Cu52 5.03 2.52 11.43; Cu55 7.59 -0.07 11.38; Cu56 7.57 2.40 11.34; Cu61 2.48 5.06 11.39; Cu64 2.53 2.52 11.40; Co65 3.84 3.85 13.16; C66 2.11 2.95 13.96; C67 3.28 2.51 14.64; C68 3.92 3.66 15.19; C69 3.14 4.81 14.85; C70 2.03 4.38 14.09; H71 1.36 2.31 13.52; H72 3.64 1.50 14.71; H73 4.85 3.67 15.74; H74 3.37 5.84 15.11; H75 1.21 5.00 13.74; C76 6.45 0.94 12.64; O77 6.40 1.11 13.80; C78 5.53 4.11 13.03; O79 6.67 4.25 13.38"}, "notes_on_the_results": {"doubts": ["The path's start lies 0.41 eV above the adsorbed complex. No path up to it was converged, so a higher saddle may lie there. Or a much easier way may start from that complex.", "The single point of the path's start has a force of 0.30 eV/Å, where the run that made its structure had 0.02. That run had no spin, and the single point has moments.", "The single point of the saddle has a force of 0.17 eV/Å, where the run that made its structure had 0.01. That run had no spin, and the single point has moments."]}, "run_times": ["search for the step's paths with the learned potential PET-MAD and D3(BJ) (79 atoms): 1,657 s on 16 vCPUs (AMD EPYC).", "first guesses at the step's saddles with the learned potential PET-MAD and D3(BJ) (79 atoms): 380 s on 16 vCPUs (AMD EPYC).", "searches for saddles and their ends with a learned potential, and not DFT, 3 runs (79 atoms): 16 to 113 s each on one shared H100.", "turning groups about their bonds, with no energies: 3 s on 4 vCPUs (AMD EPYC).", "relaxations with a learned potential, and not DFT, 2 runs (79 atoms): 47 to 49 s each on one shared H100.", "checks of the proposed structures with the learned potential PET-MAD and D3(BJ), 2 runs (79 atoms): 19 to 81 s each on 8 vCPUs (AMD EPYC, Intel Xeon).", "r²SCAN+rVV10 relaxation in our DFT code, with the learned potential PET-MAD choosing the steps, 9 runs (64 to 79 atoms): 112 to 876 s each on 16 vCPUs (AMD EPYC, Intel Xeon).", "r²SCAN+rVV10 single point in our DFT code, with a search for lower electronic states, 6 runs (64 to 79 atoms): 443 to 1,494 s each on 16 vCPUs (AMD EPYC, Intel Xeon).", "r²SCAN+rVV10 relaxation of a molecule in our DFT code, with the learned potential PET-MAD choosing the steps, 2 runs (15 atoms): 43 to 126 s each on 8 vCPUs (AMD EPYC).", "r²SCAN+rVV10 single point of a molecule in our DFT code, with a search for lower electronic states (15 atoms): 55 s on 8 vCPUs (AMD EPYC).", "r²SCAN+rVV10 search for saddles and their ends in our DFT code, with the learned potential PET-MAD choosing the steps (79 atoms): 4,924 s on 16 vCPUs (AMD EPYC).", "a run of our DFT code that needed more memory, 6 runs (79 atoms): 749 to 2,020 s each on 16 vCPUs (AMD EPYC, Intel Xeon, Intel Xeon 6975P-C).", "r²SCAN+rVV10 single point in our DFT code, with a search for lower electronic states, 6 runs (79 atoms): 411 to 1,554 s each on 32 vCPUs (AMD EPYC, Intel Xeon).", "search for the lowest product with the learned potential PET-MAD and D3(BJ) (79 atoms): 392 s on 16 vCPUs (AMD EPYC).", "rev-vdW-DF2 single point of a molecule in our DFT code, with a search for lower electronic states (15 atoms): 26 s on 8 vCPUs (AMD EPYC).", "RPBE single point of a molecule in our DFT code, with a search for lower electronic states (15 atoms): 24 s on 8 vCPUs (AMD EPYC).", "rev-vdW-DF2 single point in our DFT code, with a search for lower electronic states (64 atoms): 257 s on 16 vCPUs (AMD EPYC).", "RPBE single point in our DFT code, with a search for lower electronic states (64 atoms): 210 s on 16 vCPUs (AMD EPYC).", "rev-vdW-DF2 single points on 3 structures in our DFT code, with a search for lower electronic states (79 atoms): 843 s on 32 vCPUs (AMD EPYC).", "RPBE single points on 3 structures in our DFT code, with a search for lower electronic states (79 atoms): 820 s on 32 vCPUs (AMD EPYC).", "r²SCAN+rVV10 force constants by finite differences in our DFT code, 4 runs (64 to 79 atoms): 1,044 to 7,607 s each on 16 vCPUs (AMD EPYC, AMD EPYC 9755).", "r²SCAN+rVV10 force constants by finite differences in our DFT code (15 atoms): 540 s on 8 vCPUs (AMD EPYC)."]}